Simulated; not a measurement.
{"formula": "Mg2ScNbO6", "space_group": "R3", "property": "infrared spectrum", "method": {"name": "r²SCAN, from the harmonic vibrations at Γ and the Born charges", "program": "dft", "known_error": "In our tests of r²SCAN on 200 measured infrared and Raman lines of 41 crystals, half of the frequencies were within 1.6% and nine in ten within 7%, soft ones worst, but no intensity was compared with a measurement."}, "notes": ["By symmetry, the optical modes are 9A + 9E, seen in both Raman and infrared spectra.", "Only a few kinds of bond are examined in naming a mode's motion, so it may also stretch others.", "The lines are at their harmonic, transverse frequencies. Stability away from Γ wasn't calculated. Intensities are areas, averaged over directions and for a mole of the formula as it's written. A relative one has the largest as 100. Brackets give the direction of the field that is absorbed. Only the main shares of the kinetic energy are given.", "The remaining notes are on the crystal's structure and ground state.", "In a wide-gap oxide of Ti, V, Nb, Ta, Mo or W, the gap in r²SCAN is typically 0 to 15% below the measured edge of absorption, by our tests."], "caution": "Some of these results are doubtful; see the notes after them.", "values": {"infrared_active_lines": 18, "strongest_line_cm-1": 407, "its_intensity_km_per_mol": 1591, "total_intensity_km_per_mol": 11476, "highest_polar_longitudinal_frequency_cm-1": 791, "lines": [{"frequency_cm-1": 213, "symmetry": "A (∥ c)", "relative_intensity": 2, "raman_active": true, "kinetic_energy": "Mg 54%, Nb 28%"}, {"frequency_cm-1": 241, "symmetry": "E (⊥ c)", "relative_intensity": 82, "raman_active": true, "kinetic_energy": "O 34%, Nb 34%, Sc 24%"}, {"frequency_cm-1": 257, "symmetry": "E (⊥ c)", "relative_intensity": 44, "raman_active": true, "kinetic_energy": "O 59%, Mg 26%", "motion": "stretches Mg–O"}, {"frequency_cm-1": 259, "symmetry": "A (∥ c)", "relative_intensity": 89, "raman_active": true, "kinetic_energy": "O 45%, Sc 43%"}, {"frequency_cm-1": 296, "symmetry": "E (⊥ c)", "relative_intensity": 8, "raman_active": true, "kinetic_energy": "O 86%"}, {"frequency_cm-1": 311, "symmetry": "A (∥ c)", "relative_intensity": 39, "raman_active": true, "kinetic_energy": "Mg 69%, O 26%", "motion": "stretches Mg–O"}, {"frequency_cm-1": 319, "symmetry": "E (⊥ c)", "relative_intensity": 28, "raman_active": true, "kinetic_energy": "Mg 44%, O 27%, Sc 26%"}, {"frequency_cm-1": 364, "symmetry": "A (∥ c)", "relative_intensity": 0, "raman_active": true, "kinetic_energy": "O 57%, Mg 30%", "motion": "stretches Mg–O"}, {"frequency_cm-1": 368, "symmetry": "E (⊥ c)", "relative_intensity": 63, "raman_active": true, "kinetic_energy": "Mg 41%, O 38%, Sc 15%"}, {"frequency_cm-1": 405, "symmetry": "A (∥ c)", "relative_intensity": 3, "raman_active": true, "kinetic_energy": "O 73%", "motion": "stretches Mg–O"}, {"frequency_cm-1": 407, "symmetry": "E (⊥ c)", "relative_intensity": 100, "raman_active": true, "kinetic_energy": "Mg 49%, O 48%", "motion": "stretches Mg–O"}, {"frequency_cm-1": 442, "symmetry": "A (∥ c)", "relative_intensity": 10, "raman_active": true, "kinetic_energy": "O 73%"}, {"frequency_cm-1": 453, "symmetry": "E (⊥ c)", "relative_intensity": 77, "raman_active": true, "kinetic_energy": "O 92%"}, {"frequency_cm-1": 528, "symmetry": "A (∥ c)", "relative_intensity": 38, "raman_active": true, "kinetic_energy": "O 91%", "motion": "stretches Mg–O"}, {"frequency_cm-1": 548, "symmetry": "A (∥ c)", "relative_intensity": 41, "raman_active": true, "kinetic_energy": "O 97%", "motion": "stretches Nb–O and Mg–O"}, {"frequency_cm-1": 558, "symmetry": "E (⊥ c)", "relative_intensity": 38, "raman_active": true, "kinetic_energy": "O 93%"}, {"frequency_cm-1": 603, "symmetry": "E (⊥ c)", "relative_intensity": 58, "raman_active": true, "kinetic_energy": "O 90%", "motion": "stretches Nb–O"}, {"frequency_cm-1": 772, "symmetry": "A (∥ c)", "relative_intensity": 2, "raman_active": true, "kinetic_energy": "O 99%", "motion": "stretches Nb–O"}]}, "structure": {"cell": {"a": 5.201, "c": 14.048}, "sites": [["Mg", "3a", 0, 0, 0], ["Mg", "3a", 0, 0, 0.4969], ["Sc", "3a", 0, 0, 0.7118], ["Nb", "3a", 0, 0, 0.2074], ["O", "9b", 0.0324, 0.3447, 0.2696], ["O", "9b", 0.0401, 0.6702, 0.7735]], "relaxed_in": "r²SCAN", "starting_structure": "a calculated one from the Alexandria database"}, "ground_state": {"method": "r²SCAN", "program": "dft", "energy_above_hull_meV_per_atom": 21, "magnetic_order": "none"}, "notes_on_the_results": {"notes": ["The second strongest line, at 259 cm⁻¹, is 89% as strong as the strongest, so a small error could make them change places.", "The Born charges, as means over directions and each element's atoms, are 2.10 for Mg, 4.26 for Sc, 6.25 for Nb and −2.45 for O. A line's dipole needn't follow from the mean Born charges, since their principal values run from 1.60 to 2.36 for Mg and from −4.12 to −1.51 for O."]}, "run_times": {"this_property": ["r²SCAN DFPT Γ-point phonons, permittivity and Born charges with their ground state (10 atoms, 98 k-points, further k-points of its own for the field's response): 10 s on 16 vCPUs (AMD EPYC)."]}}